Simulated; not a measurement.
{"defect": "a vacancy of O", "place": "3.9 Å into the amorphous SiO₂ from interface 1, GaN(1-100) under SiO₂", "stack": "SiO₂ on GaN(1-100)", "series": ["the O vacancy in a stack of SiO₂ on GaN(1-100), by its depth at interface 1, GaN(1-100) under SiO₂"], "model": "The clean cell has 269 atoms and is 12.7 × 10.4 Å in the plane. It repeats 13 Å of GaN and 12 Å of amorphous SiO₂, with no vacuum. In the plane the GaN has r²SCAN's lattice constant (a = 3.184 Å). The film is one small, fully bonded network of about 2.2 g/cm³, which stands in for the glass. Each face has seven Ga–O and seven N–Si bonds to the film. The cell is one of 48 networks that were annealed by switching bonds under a model of springs, with four H atoms on chosen sorts of site. The learned potential PET-MAD relaxed the lowest, and r²SCAN chose among eight for a low energy, a clean gap, a small field in the channel and a usual density. The cell was aged until 47 anneals and pushes with PET-MAD proposed nothing that r²SCAN put 0.01 eV lower. r²SCAN then relaxed its atoms and its period. A real interface has many local structures, and this is only one.", "method": "Plane-wave PAW DFT in our DFT code, with waves that fade out about a cutoff of 510 eV and end at 561, the one k-point (¼, ¼, ¼) and 0.01 eV of Gaussian smearing. The meta-GGA r²SCAN and the screened hybrid HSE06 each relaxed all the atoms, at a fixed lattice. The learned potential PET-MAD, which knows no charge, relaxed 48 starts near this site and proposed 16 forms. Rough neutral single points, and then the relaxed states' orbitals, suggested which charges could be stable with the Fermi level between about -1.0 and 4.8 eV on HSE06's scale below. No charge past ±4 was tried, nor past ±2 in a cell that differs from the clean one only by an O atom or an added H. r²SCAN relaxed the likeliest forms, and some that were built by rule, with the charge +2, +1 or 0. In each charge that it held, it also relaxed any new form among the lowest two that another learned potential found from those forms and 32 or more distortions. That search had two rounds, whose starts and forms are counted together, repeats included. The second had more and other distortions, and handed up to twice as many forms to r²SCAN. HSE06 relaxed the lowest of them and further starts, with the charge +2, +1 or 0. Each charge's lowest state was then solved again, in every functional, with a free spin and a search for lower electronic states. A charge counts only if it stays at the defect. Its periodic images are removed by this study's own solution of Komsa and Pasquarello's model, with a Gaussian charge and a fitted dipole between layers of calculated permittivity, lined up at the far atoms. As a check, HSE06 relaxed each state again in a cell of twice the area, without that search. A layer's band edges are calculated apart, in the same functional on a k-mesh, and lined up by the potential at its inner atoms. They are the bulk material's, and lack a thin layer's confinement, though a monolayer's are those of the lone sheet. A crystal's have r²SCAN's shift from spin–orbit coupling, which nothing else has, and a glass's lie in the tails of its bands. No energy has vibrations or temperature.", "known_errors": "Against 10 measured levels of dangling bonds at Si and SiC under SiO₂, HSE06 was 0.58 eV off on average (28% of the gap). That failed our check, as it did no better between like cases than predicting no change. On Si its +1/0 levels were on average 0.31 eV too low (28%), and its 0/−1 levels 0.13 eV too high (12%). On SiC those of a C adatom over a second-layer C, which may not be the measured centre, were 2.01 eV too high (62%). On the hollow site, which was tried afterwards, its +1/0 level was 0.43 eV too low (13%), and its 0/−1 level 0.92 eV too high (28%). Against 46 measured levels of main-group defects in bulk crystals, placed in the middle of such stacks' channels, HSE06 gave a value for 43, and was 0.13 eV off on average (7% of the gap). That missed our marks, but beat predicting no change between like cases. Against 24 measured levels of transition metals placed likewise, HSE06 was 0.18 eV off on average (13% of the gap). That passed our check. Against 9 measured levels in insulators, which are less surely assigned, HSE06 gave a value for 7, and was 0.54 eV off on average (8% of the insulator's calculated gap), mostly too low. That missed our marks, but beat predicting no change between like cases. Against 36 measured valence offsets at insulators, HSE06 was 0.73 eV off on average (36% of their size), mostly too low. That missed our marks, but beat predicting no change between like cases. HSE06's isotropic hyperfine couplings were a median of 22% from 9 measured ones. That missed our marks, but beat predicting no change between like cases. A 4×4 k-mesh moved r²SCAN's formation energies of seven defects by up to 0.03 eV (about 1%) in a stack on Si that is 12 Å wide, and a Si vacancy's by 0.18 eV (about 5%) in one of 11 Å. The search for forms had one round unless the method says two, and it can miss a lower one, above all in a glass. After one round, a harder search put some charge over 0.1 eV lower in r²SCAN in 18 of 70 random defects, by 0.55 eV on average (19% of those formation energies) and up to 1.3. After two, a third round did so in 8 of 50 others, by 0.47 eV on average (23% of those formation energies) and up to 1.0. A state with fewer than two unpaired electrons had our DFT code's light search for lower electronic states, and its standard one lowered none of 180 such states. In 139 defects, VASP's r²SCAN levels on the same structures differed by 0.02 eV on average (0.8% of the first layer's HSE06 gap).", "notes": ["The defect may have further levels in its own layer's wider gap, since a charge whose orbital lies in the bands of GaN can't be kept on it here."], "conventions": "Edges, levels and orbitals count from each functional's own valence edge of GaN, where that layer comes nearest to the defect. A formation energy has the Fermi level there, and exchanges atoms with O₂ molecules. Atoms keep their numbers in the clean stack. The near atoms' places count from the defect's centre, with z across the layers. Each is at its periodic image nearest that, so a bond may cross the cell's edge. An IAO charge is an atom's charge in our DFT code's intrinsic atomic orbitals. A distortion includes any shift of whole layers against each other, which so small a cell can exaggerate.", "the_site_in_the_clean_stack_in_HSE06": {"atoms": [{"atom": "O240", "bonds_angstrom": ["Si 1.607", "Si 1.612"], "bond_angles_degrees": [125.8], "iao_charge": -0.93}], "distances_between_its_neighbours_angstrom": [2.87]}, "band_edges_eV": {"HSE06": {"GaN": {"valence": 0.0, "conduction": 3.21}, "amorphous SiO₂": {"valence": -1.02, "conduction": 6.46}}, "HISS": {"GaN": {"valence": 0.0, "conduction": 4.06}, "amorphous SiO₂": {"valence": -1.26, "conduction": 7.28}}, "TASK": {"GaN": {"valence": 0.0, "conduction": 3.11}, "amorphous SiO₂": {"valence": -0.85, "conduction": 7.64}}, "r²SCAN": {"GaN": {"valence": 0.0, "conduction": 2.36}, "amorphous SiO₂": {"valence": -0.73, "conduction": 5.63}}, "G₀W₀ from HSE06, in the bulk crystal, on HSE06's scale, with no like correction to the defect's levels": {"known_error": "G₀W₀'s edges aren't shown to be better than the hybrids'. It has no vertex terms or vibrations, its gap of Si is 1.41 eV, or 26% over the 1.12 measured at room temperature, and a start from r²SCAN made seven crystals' gaps 6 to 15% narrower.", "GaN": {"valence": -0.8, "conduction": 3.11}}}, "lowest held charges as the Fermi level rises through the gap of GaN": {"HSE06": ["+2", "0"], "HISS": ["+2", "0"], "TASK": ["+2", "0"], "r²SCAN": ["+2", "0"]}, "charge_transition_levels": [{"charges": "+2/+1", "eV": {"HSE06": 1.49, "HISS": 1.87, "TASK": 1.07, "r²SCAN": 0.81}, "against GaN": {"in the gap": ["HSE06", "HISS", "TASK", "r²SCAN"]}, "in_HSE06": {"both_charges_can_be_the_lowest": false, "mass_weighted_distortion_angstrom_root_u": 9.6, "note": "The two charges differ in their bonds, so the distortion and any relaxation energy include that rebonding, which may have a barrier.", "from the edges of GaN, eV": {"over_valence": 1.49, "under_conduction": 1.72}, "from the edges of amorphous SiO₂, eV": {"over_valence": 2.51, "under_conduction": 4.97}, "eV in a cell of twice the area": 1.53}}, {"charges": "+2/0", "eV": {"HSE06": 0.93, "HISS": 1.32, "TASK": 0.55, "r²SCAN": 0.36}, "against GaN": {"in the gap": ["HSE06", "HISS", "TASK", "r²SCAN"]}, "in_HSE06": {"both_charges_can_be_the_lowest": true, "mass_weighted_distortion_angstrom_root_u": 12.8, "note": "The two charges differ in their bonds, so the distortion and any relaxation energy include that rebonding, which may have a barrier.", "from the edges of GaN, eV": {"over_valence": 0.93, "under_conduction": 2.28}, "from the edges of amorphous SiO₂, eV": {"over_valence": 1.94, "under_conduction": 5.53}, "eV in a cell of twice the area": 0.96}}, {"charges": "+1/0", "eV": {"HSE06": 0.37, "HISS": 0.76, "TASK": 0.03, "r²SCAN": -0.09}, "against GaN": {"in the gap": ["HSE06", "HISS", "TASK"], "under the valence edge": ["r²SCAN"]}, "in_HSE06": {"both_charges_can_be_the_lowest": false, "note": "The two charges differ in their bonds, so the distortion and any relaxation energy include that rebonding, which may have a barrier.", "from the edges of GaN, eV": {"over_valence": 0.37, "under_conduction": 2.84}, "from the edges of amorphous SiO₂, eV": {"over_valence": 1.38, "under_conduction": 6.09}, "at the fixed atoms of charge +1": {"vertical_level_eV": 2.36, "relaxation_energy_eV": 2.0}, "eV in a cell of twice the area": 0.38}}], "U = E(q+1) + E(q−1) − 2E(q), in eV, by q": {"+1": {"HSE06": -1.12, "HISS": -1.11, "TASK": -1.03, "r²SCAN": -0.9}}, "charge_states": [{"charge": "+2", "formation_energy_eV": {"HSE06": 3.13, "HISS": 2.82, "r²SCAN": 4.43}, "in_HSE06": {"net_spin_moment_mu_B": 0, "atoms": [{"atom": "Si193", "bonds_angstrom": {"O224": 1.573, "O243": 1.579, "O241": 1.63, "O249": 1.801}, "bond_angles_degrees": [85.2, 100.2, 111.1, 111.6, 120.0, 127.3], "iao_charge": 1.82, "iao_charge_in_the_clean_stack": 1.82}, {"atom": "Si165", "bonds_angstrom": {"O253": 1.54, "O247": 1.541, "O231": 1.555}, "bond_angles_degrees": [118.4, 120.0, 121.6], "iao_charge": 1.94, "iao_charge_in_the_clean_stack": 1.86}], "distances_across_the_defect_angstrom": {"Si193–Si165": 3.95}, "new_bonds_angstrom": {"Si193–O249": 1.8}, "largest_move_of_a_host_atom_angstrom": {"within 5 Å": 0.93, "beyond": 0.86}, "localised_orbitals": [{"eV": 3.76, "spin": "both", "filling": 0.0, "share_on_the_near_atoms": 0.75, "largest_shares": {"Si165": 0.35, "O247": 0.1, "O231": 0.1, "O253": 0.08}}, {"eV": 4.48, "spin": "both", "filling": 0.0, "share_on_the_near_atoms": 0.64, "largest_shares": {"Si165": 0.32, "O247": 0.07, "O231": 0.07, "O253": 0.07}}], "included_correction_for_periodic_images_eV": 0.78, "near_atoms_angstrom": {"Si165": [0.64, -0.31, 2.02], "O241": [-1.65, -1.43, 0.38], "Si193": [-2.07, -0.45, -0.86], "O243": [-2.18, 1.11, -0.63], "O247": [1.85, 0.56, 1.63], "O224": [-1.24, -0.77, -2.16], "O231": [-0.67, 0.37, 2.55], "O253": [0.74, -1.83, 1.85], "O244": [1.41, -0.38, -2.37], "Si171": [-0.05, 0.05, -2.98], "O266": [-0.29, 1.62, -2.97], "Si166": [-3.16, -1.54, 1.02], "Si181": [1.43, -3.18, 1.21], "Si174": [-2.08, -0.19, 3.23], "O249": [-3.76, -0.95, -0.49], "O237": [2.77, -2.75, 0.44], "O201": [0.38, -3.9, 0.27], "Si188": [3.28, 1.33, 1.91]}}, "change of HSE06's formation energy in a cell of twice the area, eV": -0.05}, {"charge": "+1", "formation_energy_eV": {"HSE06": 4.62, "HISS": 4.7, "r²SCAN": 5.24}, "in_HSE06": {"net_spin_moment_mu_B": 1, "atoms": [{"atom": "Si193", "bonds_angstrom": {"O243": 1.567, "O224": 1.577, "O241": 1.592}, "bond_angles_degrees": [111.8, 112.1, 120.4], "iao_charge": 1.58, "iao_charge_in_the_clean_stack": 1.82}, {"atom": "Si165", "bonds_angstrom": {"O247": 1.566, "O253": 1.57, "O231": 1.579}, "bond_angles_degrees": [113.9, 114.9, 117.1], "iao_charge": 1.64, "iao_charge_in_the_clean_stack": 1.86}], "distances_across_the_defect_angstrom": {"Si193–Si165": 2.7}, "largest_move_of_a_host_atom_angstrom": {"within 5 Å": 0.36, "beyond": 0.15}, "hirshfeld_spins": {"Si193": 0.3, "Si165": 0.3, "O231": 0.07, "O241": 0.07}, "hyperfine_couplings_MHz": [{"atom": "Si193", "isotope": "Si-29", "isotropic": -243.1, "principal_values": [-294.9, -217.5, -216.9]}, {"atom": "Si165", "isotope": "Si-29", "isotropic": -243.2, "principal_values": [-290.8, -219.7, -219.2]}, {"atom": "O241", "isotope": "O-17", "isotropic": -41.7, "principal_values": [-66.3, -29.5, -29.3]}, {"atom": "O231", "isotope": "O-17", "isotropic": -35.6, "principal_values": [-60.7, -23.1, -22.9]}], "localised_orbitals": [{"eV": -1.2, "spin": "up", "filling": 1.0, "share_on_the_near_atoms": 0.63, "largest_shares": {"Si193": 0.16, "Si165": 0.16, "O231": 0.06, "O241": 0.06}}, {"eV": 1.54, "spin": "down", "filling": 0.0, "share_on_the_near_atoms": 0.96, "largest_shares": {"Si193": 0.3, "Si165": 0.29, "O231": 0.07, "O241": 0.07}}], "included_correction_for_periodic_images_eV": 0.2, "near_atoms_angstrom": {"Si193": [-1.38, -0.35, -0.51], "Si165": [0.34, -0.19, 1.56], "O224": [-0.87, -0.76, -1.95], "O247": [1.56, 0.79, 1.54], "O253": [0.71, -1.72, 1.6], "O243": [-2.19, 0.99, -0.53], "O241": [-1.93, -1.61, 0.3], "O231": [-0.85, 0.28, 2.49], "O244": [1.57, -0.35, -2.39], "Si171": [0.1, 0.08, -2.95], "O266": [-0.18, 1.64, -2.96], "Si181": [1.42, -3.1, 1.15], "Si188": [3.03, 1.34, 1.97], "Si174": [-2.21, -0.3, 3.22], "Si166": [-3.41, -1.62, 1.01], "O237": [2.77, -2.77, 0.35], "O201": [0.38, -3.95, 0.28]}}, "change of HSE06's formation energy in a cell of twice the area, eV": -0.01, "higher_forms_without_the_electronic_search": {"r²SCAN": [{"eV_higher": 0.56, "net_spin_moment_mu_B": 1, "new_bonds_angstrom": {"Si193–O249": 1.83}}]}}, {"charge": "0", "formation_energy_eV": {"HSE06": 4.99, "HISS": 5.46, "r²SCAN": 5.15}, "in_HSE06": {"net_spin_moment_mu_B": 0, "atoms": [{"atom": "Si193", "bonds_angstrom": {"O243": 1.611, "O241": 1.621, "O224": 1.623, "Si165": 2.332}, "bond_angles_degrees": [99.9, 100.6, 104.7, 108.2, 116.3, 127.6], "iao_charge": 1.37, "iao_charge_in_the_clean_stack": 1.82}, {"atom": "Si165", "bonds_angstrom": {"O247": 1.605, "O253": 1.615, "O231": 1.621, "Si193": 2.332}, "bond_angles_degrees": [99.7, 107.0, 107.7, 108.3, 108.6, 124.5], "iao_charge": 1.42, "iao_charge_in_the_clean_stack": 1.86}], "distances_across_the_defect_angstrom": {"Si193–Si165": 2.33}, "new_bonds_angstrom": {"Si165–Si193": 2.33}, "largest_move_of_a_host_atom_angstrom": {"within 5 Å": 0.58, "beyond": 0.46}, "localised_orbitals": [{"eV": -0.17, "spin": "both", "filling": 1.0, "share_on_the_near_atoms": 0.59, "largest_shares": {"Si193": 0.15, "Si165": 0.14, "O231": 0.07, "O241": 0.06}}], "included_correction_for_periodic_images_eV": 0.0, "near_atoms_angstrom": {"Si193": [-1.23, -0.25, -0.43], "Si165": [0.23, -0.19, 1.39], "O224": [-0.89, -0.68, -1.96], "O247": [1.49, 0.79, 1.51], "O243": [-1.94, 1.19, -0.56], "O253": [0.73, -1.7, 1.67], "O241": [-2.18, -1.49, 0.02], "O231": [-0.81, 0.24, 2.55], "O244": [1.59, -0.33, -2.41], "Si171": [0.1, 0.1, -2.94], "O266": [-0.11, 1.68, -3.0], "Si181": [1.37, -3.07, 1.18], "Si188": [2.92, 1.33, 1.97], "Si174": [-2.19, -0.3, 3.2], "O237": [2.7, -2.79, 0.31], "Si166": [-3.45, -1.65, 0.98], "O201": [0.3, -3.94, 0.35]}}, "change of HSE06's formation energy in a cell of twice the area, eV": 0.0}], "to_add_to_HSE06's_formation_energies_eV": {"with O from amorphous SiO₂ that is in equilibrium with the element Si": -4.29}, "agreement_of_the_functionals": {"formation_energies_of_one_sign": "3 of 3"}, "run_times": ["r²SCAN relaxation in our DFT code, 11 runs (268 to 269 atoms): 61 to 594 s each on 16 vCPUs (AMD EPYC, Intel Xeon).", "search of the defect's forms with the learned potential PET-MAD, 2 runs (268 atoms): 343 to 502 s each on 16 vCPUs (AMD EPYC).", "r²SCAN single point with a search for lower states in our DFT code, 4 runs (268 to 269 atoms): 144 to 498 s each on 16 vCPUs (AMD EPYC).", "r²SCAN rough single points on the proposed forms in our DFT code, 3 runs (268 atoms): 157 to 287 s each on 16 vCPUs (AMD EPYC, Intel Xeon, Intel Xeon Platinum 8488C).", "relaxations with a learned potential, and not DFT, 6 runs (268 atoms): 6 to 13 s each on one shared H100.", "r²SCAN relaxation in our DFT code, 8 runs (268 to 269 atoms): 13 to 27 s each on one H100.", "HSE06 relaxation in our DFT code (269 atoms): 459 s on 16 vCPUs (AMD EPYC).", "HSE06 single point with a search for lower states in our DFT code (269 atoms): 43 s on one H200.", "HSE06 relaxation in our DFT code, 6 runs (268 to 537 atoms): 17 to 94 s each on one H100.", "HSE06 single point with a search for lower states in our DFT code, 4 runs (268 atoms): 42 to 68 s each on one H100.", "HISS single point with a search for lower states in our DFT code, 3 runs (268 atoms): 57 to 82 s each on one H100.", "HISS single point with a search for lower states in our DFT code (269 atoms): 66 s on one H200.", "TASK single point with a search for lower states in our DFT code, 3 runs (268 atoms): 13 to 23 s each on one H100.", "TASK single point with a search for lower states in our DFT code (269 atoms): 142 s on 16 vCPUs (AMD EPYC).", "HSE06 relaxation in our DFT code (538 atoms): 42 s on one H200."]}